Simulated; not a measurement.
{"formula": "Mg3HgSe4", "space_group": "Pmn2_1", "property": "Seebeck coefficient against doping and temperature", "of": {"carriers": "holes"}, "method": {"name": "Boltzmann equation at a constant relaxation time, on HSE06's bands with spin–orbit coupling, as our own script fitted them to its levels and r²SCAN's", "program": "The DFT code and BoltzTraP2 26.3.1", "known_error": "In our only tests with gaps over 1 eV in r²SCAN, on three oxides and TiCoSb, whose gaps reach 2.2 eV, it fell short of all 14 measured coefficients, typically by a third. Our checks add no k-points between the lines that a note describes, so a value can occasionally be off by several times what they show, above all where many bands cross near an edge, as in a supercell."}, "notes": ["Each mass is that of one parabolic band with as many holes and the same conductivity or Seebeck coefficient.", "The values without an axis are for grains of all orientations side by side.", "While one sign of carrier conducts, the coefficient depends on how the relaxation time changes with energy, and not on its length. The second set of values has scattering in proportion to the density of states, which in doped crystals missed measurements by more, nearly always falling short, and sometimes had the wrong sign.", "The highest power factor is sought among the dopings of 10¹⁷ to 10²¹ per cm³ that give the coefficient the carriers' own sign, and leave the Fermi level within 0.5 eV of the gap.", "Doping only moves the Fermi level in the static crystal's bands, which is crude at 10²¹ per cm³. Phonon drag and polarons are left out, and whether the crystal can be so doped or so heated isn't calculated.", "The remaining notes are on the crystal's structure and ground state.", "The gap in r²SCAN+rVV10 is typically 20 to 30% too narrow, by our tests."], "structure": {"cell": {"a": 8.466, "b": 7.33, "c": 6.896}, "sites": [["Mg", "2a", 0, 0.1674, 0], ["Mg", "4b", 0.2496, 0.3337, 0.4996], ["Hg", "2a", 0, 0.833, 0.5028], ["Se", "2a", 0, 0.1767, 0.372], ["Se", "2a", 0, 0.8342, 0.8905], ["Se", "4b", 0.2425, 0.3378, 0.8718]], "relaxed_in": "r²SCAN+rVV10", "starting_structure": "a calculated one from the Alexandria database"}, "values": {"net_doping_per_cm3": [1e+18, 1e+19, 1e+20, 1e+21], "seebeck_coefficient_microvolt_per_K": {"300 K": [563, 367, 186, 55], "600 K": [662, 464, 270, 104], "900 K": [717, 518, 322, 143]}, "seebeck_coefficient_with_scattering_by_density_of_states_microvolt_per_K": {"300 K": [479, 287, 131, 24], "600 K": [594, 397, 208, 51], "900 K": [650, 452, 257, 80]}, "seebeck_coefficient_by_axis_microvolt_per_K": {"a": {"300 K": [543, 349, 177, 57], "600 K": [657, 459, 268, 108], "900 K": [718, 520, 325, 149]}, "b": {"300 K": [578, 381, 193, 52], "600 K": [664, 466, 270, 98], "900 K": [712, 514, 317, 134]}, "c": {"300 K": [576, 379, 191, 56], "600 K": [666, 468, 273, 104], "900 K": [718, 520, 324, 143]}}, "conductivity_over_relaxation_time_1e18_per_ohm_m_s": {"300 K": [0.021, 0.2, 2.0, 17], "600 K": [0.019, 0.19, 1.8, 16], "900 K": [0.017, 0.16, 1.6, 14]}, "conductivity_over_relaxation_time_by_axis_1e18_per_ohm_m_s": {"a": {"300 K": [0.026, 0.25, 2.3, 19], "600 K": [0.021, 0.21, 2.1, 18], "900 K": [0.019, 0.19, 1.8, 16]}, "b": {"300 K": [0.016, 0.16, 1.7, 15], "600 K": [0.016, 0.16, 1.6, 14], "900 K": [0.014, 0.14, 1.4, 12]}, "c": {"300 K": [0.019, 0.2, 2.0, 18], "600 K": [0.019, 0.19, 1.9, 16], "900 K": [0.017, 0.17, 1.7, 15]}}, "fermi_level_below_the_valence_band_top_eV": {"300 K": [-0.1, -0.04, 0.04, 0.19], "600 K": [-0.26, -0.14, -0.01, 0.17], "900 K": [-0.45, -0.27, -0.09, 0.14]}, "conductivity_mass_in_electron_masses": {"300 K": [1.4, 1.4, 1.4, 1.6], "600 K": [1.5, 1.5, 1.5, 1.8], "900 K": [1.7, 1.7, 1.7, 2.0]}, "seebeck_mass_in_electron_masses": {"300 K": [1.7, 1.7, 1.8, 1.9], "600 K": [1.8, 1.8, 1.9, 1.9], "900 K": [1.9, 1.9, 1.9, 1.9]}, "highest_power_factor_over_relaxation_time_1e10_W_per_m_K2_s": {"300 K": 7.5, "600 K": 19, "900 K": 29}, "doping_at_that_power_factor_per_cm3": {"300 K": 2e+20, "600 K": 5e+20, "900 K": 8e+20}, "seebeck_coefficient_at_that_power_factor_microvolt_per_K": {"300 K": 131, "600 K": 147, "900 K": 162}, "gap_of_these_bands_eV": 2.46}, "ground_state": {"method": "r²SCAN+rVV10", "program": "dft", "energy_above_hull_meV_per_atom": 30, "magnetic_order": "none"}, "notes_on_the_results": {"notes": ["The bands are r²SCAN's, corrected by a fit to HSE06's own levels at 35 k-points. Near the edges the fit misses a point that is left out of it by about 2 meV, on average.", "The bands have a gap of 2.46 eV, against a gap of 2.05 eV in r²SCAN with spin–orbit coupling.", "Within 0.3 eV of their top, the valence bands have maxima at Γ (one valley), at Γ (one valley, 0.03 eV lower) and at the zone-boundary point k = (0, 0, 0.5) (one valley, in one spin–orbit branch, 0.27 eV lower). Here k is in the reciprocal axes of the conventional cell. Valleys with a barrier of under 15 meV between them count as one. Where the coupling parts the spins, a valley that is named for a point may lie beside it. Where two bands cross, the interpolation can make the crossing look like a valley.", "The sums count the calculated bands' states within 1.2 eV of the band edges, with BoltzTraP2's limit on the Fermi function's argument (fd._FD_XMAX) set to 60. For the second set, our script finds the mean squared velocity at each energy in bins of 0.005 meV, on up to eight randomly shifted k-meshes.", "BoltzTraP2 interpolated the bands from 313 k-points that symmetry leaves distinct, and misses further points near the edges by about 1 meV. The crystal's lattice planes lie up to 8.5 Å apart, so each k-point near a band edge was put on a line of 12 across the zone, at right angles to those planes. As a check, the sums were repeated with lines of half as many, and with a Fourier series that is smoother from one line to the next, each time with other random shifts. That changes the given tables of Seebeck coefficients and conductivities by 4% or less, with a coefficient's size taken as at least 86 μV/K and at most 500."]}, "run_times": {"this_property": ["r²SCAN single point, 2 runs (16 atoms): 12 s (24 k-points) and 42 s (96 k-points) on 4 vCPUs (AMD EPYC).", "r²SCAN single point with band energies (16 atoms, 24 k-points, bands at 54 k-points): 20 s on 16 vCPUs (AMD EPYC).", "r²SCAN single point with band energies (16 atoms, 24 k-points, bands at 9 k-points): 24 s on 4 vCPUs (AMD EPYC).", "r²SCAN+SOC single point with band energies, 6 runs (16 atoms, 24 k-points): from 19 s (bands at 5 k-points) to 89 s (bands at 65 k-points) on 16 vCPUs (AMD EPYC), summing to 4.2 min.", "Gaussian-process model of a hybrid's correction to the bands, 3 runs: 1 to 2 s each on 4 vCPUs (AMD EPYC), summing to 4 s.", "HSE06+SOC single point with band energies, 4 runs (16 atoms, 8 k-points, light settings): from 1.7 min (bands at 6 k-points) to 2.6 min (bands at 9 k-points) on 32 vCPUs (AMD EPYC), summing to 8.6 min.", "r²SCAN+SOC single point with band energies, 4 runs (16 atoms, 24 k-points): from 2.7 min (bands at 55 k-points) to 5.1 min (bands at 54 k-points) on 16 vCPUs (Intel Xeon), summing to 14 min.", "BoltzTraP2, band interpolation and Boltzmann transport, 3 runs (16 atoms, 24 bands): from 25 s to 39 s (both of those: 313 irreducible k-points) on 4 vCPUs (AMD EPYC), summing to 1.7 min.", "BoltzTraP2, band interpolation and search for valleys (16 atoms, 24 bands, 100 irreducible k-points): 9 s on 4 vCPUs (AMD EPYC).", "Together these used 9.7 vCPU-hours."]}}